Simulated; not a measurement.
{"material": "amorphous Al₄₆Hf₃₉Sc₁₅ oxide", "family": "amorphous high-κ oxides", "design": {"base": "Al", "second": "Hf", "second_percent": 39, "third": "Sc", "third_percent": 15, "fourth": null, "fourth_percent": 0, "nitrogen": 0}, "nominal_atomic_percent": {"Al": 17.07, "Hf": 14.47, "O": 62.89, "Sc": 5.57}, "method": "One cell of this glass, which learned potentials quenched from the melt and DFT then relaxed. One cell's values scatter about the glass's. Springs kept the hot anions from pairing. So fast a quench leaves more disorder than a real glass has, and the composition may really crystallise or unmix. VASP then calculated the cells in r²SCAN+rVV10 at one k-point, without spin. A cell counts as relaxed if no force is over 0.15 eV/Å. A learned potential proposes how the ions follow a strain or a field, and directions in which it slides are pinned. That can leave one cell's modulus a fifth too high. The moduli are Voigt's averages, an upper bound. Neighbours are counted within 1.32 times the cation's usual distance to its three nearest anions, and their means are over the cations. The mean bond length averages each kind of bond's median. The formation energy is from the elements' crystals and molecules, whose runs had their own cutoff and k-meshes, with no correction. The electrons' responses are plain r²SCAN's. The spectrum is of independent electrons on a finer mesh, with the empty bands raised by HSE06's shift. Tauc's line is fitted where α is 30,000 to 200,000 per cm, and no gap is given where it ends well below the cells' lowest transitions. The index is at 633 nm, from ε∞ in a finite field, with that spectrum's dispersion.", "check_against_measurements": {"summary": "Against measurements on dense films and bulk glasses of oxides and oxynitrides, this method's mean error, and its root-mean-square error in a change, were: density 1% low and 5% (45 cases); Young's modulus 18% low and 21% (29 cases); index 1% high and 3% (34 cases); dielectric constant κ 3% low and 37% (76 cases); Tauc gap 13% low and 23% (31 cases, and 1 with no value). Over amorphous materials of all sorts, they were 1% high and 2% for 50 bond lengths, and 1% high and 13% for 53 coordination numbers. No formation energy or thermal conductivity was compared.", "properties": {"density": {"bar": "met", "least_change_taken_as_resolved": "12%"}, "Young's modulus": {"bar": "missed, with an error in a change of 21% (23% among films), against a bar of 11% and 64% for predicting no change", "least_change_taken_as_resolved": "26%"}, "refractive index": {"bar": "missed, with an error in a change of 4.1% among films, against a bar of 3.5% and 19% for predicting no change", "least_change_taken_as_resolved": "7%"}, "dielectric constant κ": {"bar": "missed, with an error in a change of 37% (45% among films), against a bar of 15% and 90% for predicting no change", "least_change_taken_as_resolved": "57%"}, "Tauc gap": {"bar": "missed, with an error in a change of 23%, against a bar of 9% and 39% for predicting no change", "least_change_taken_as_resolved": "26%"}, "mean bond length": {"bar": "missed, with an error in a change of 2.7% among films, against a bar of 2% and 22% for predicting no change", "least_change_taken_as_resolved": "4%"}, "mean coordination number": {"bar": "missed, with an error in a change of 13% (15% among films), against a bar of 10% and 69% for predicting no change", "least_change_taken_as_resolved": "17%"}}}, "atoms_in_the_cell": {"Al": 18, "Hf": 14, "O": 64, "Sc": 6}, "density_g_per_cm3": 6.221, "youngs_modulus_gpa": 160.804, "mean_coordination": 5.684, "mean_bond_length_angstrom": 2.007, "formation_energy_ev_per_atom": -3.511, "static_dielectric_constant": 14.714, "refractive_index": 1.943, "tauc_gap_ev": 5.622, "bulk_modulus_gpa": 119.486, "shear_modulus_gpa": 63.026, "electronic_dielectric_constant": 3.685, "hse06_gap_between_levels_at_gamma_ev": 5.347, "failures": [], "structure_from_the_learned_potential": {"cubic_cell_side_angstrom": 10.464, "positions_angstrom": {"Al": [[4.047, 8.613, 8.505], [10.25, 1.111, 6.141], [5.707, 5.507, 2.333], [4.381, 2.781, 2.419], [10.124, 10.051, 3.535], [2.592, 6.42, 2.066], [6.74, 1.157, 9.221], [9.036, 9.464, 7.99], [7.974, 7.224, 7.337], [5.308, 3.49, 4.859], [4.823, 6.051, 6.618], [9.335, 6.921, 9.755], [8.024, 7.498, 2.117], [2.769, 9.877, 2.478], [2.956, 1.459, 10.164], [2.296, 5.651, 5.093], [0.632, 1.055, 8.787], [6.204, 6.569, 9.983]], "Hf": [[5.268, 9.61, 0.62], [10.207, 4.06, 6.715], [7.706, 5.556, 4.907], [4.941, 0.32, 4.216], [0.331, 1.725, 1.366], [8.257, 3.719, 0.655], [7.963, 1.935, 4.09], [4.198, 1.024, 7.578], [6.631, 3.733, 7.687], [2.322, 2.381, 4.572], [8.471, 10.229, 0.69], [10.345, 7.146, 4.336], [3.998, 4.183, 10.185], [7.57, 8.997, 4.92]], "O": [[2.196, 8.132, 1.841], [9.082, 5.173, 10.106], [6.528, 6.49, 6.414], [9.623, 7.797, 8.176], [9.277, 8.176, 0.637], [6.899, 6.196, 1.177], [1.412, 6.942, 6.015], [2.514, 5.098, 0.964], [7.556, 7.048, 9.053], [9.159, 0.731, 2.489], [10.32, 3.828, 1.273], [6.215, 1.683, 7.584], [0.383, 5.154, 8.122], [6.533, 0.741, 0.506], [0.71, 6.759, 10.088], [1.024, 2.634, 3.106], [5.633, 5.07, 9.192], [4.222, 1.73, 5.633], [4.972, 4.269, 6.546], [1.705, 4.061, 5.664], [5.071, 10.22, 9.028], [3.405, 2.576, 0.994], [3.151, 9.323, 4.299], [9.031, 6.133, 2.972], [8.11, 10.433, 9.137], [1.261, 2.296, 10.098], [4.193, 2.438, 9.138], [3.389, 1.2, 3.149], [3.904, 6.333, 5.135], [9.012, 1.899, 0.384], [3.187, 10.373, 0.648], [4.993, 7.873, 10.02], [1.044, 10.45, 2.412], [8.3, 3.449, 2.791], [7.048, 3.198, 5.499], [9.69, 2.571, 5.118], [10.46, 10.305, 7.463], [10.33, 2.247, 7.618], [2.319, 8.484, 9.011], [3.943, 7.018, 7.716], [4.684, 9.492, 2.544], [8.751, 7.27, 5.604], [5.753, 2.224, 3.498], [7.692, 9.02, 6.949], [5.591, 9.111, 5.23], [3.741, 3.722, 3.868], [0.114, 10.461, 10.275], [3.712, 9.624, 6.993], [4.315, 6.552, 2.419], [6.831, 7.352, 3.7], [7.045, 8.881, 1.343], [8.267, 4.8, 7.067], [7.223, 2.936, 9.471], [6.949, 0.183, 3.9], [1.483, 0.867, 5.595], [2.386, 0.837, 8.524], [5.351, 4.044, 1.435], [9.034, 8.616, 3.278], [9.126, 0.177, 5.053], [1.492, 5.949, 3.487], [9.801, 5.145, 5.013], [6.081, 4.913, 3.94], [2.674, 4.945, 8.955], [0.592, 8.961, 4.589]], "Sc": [[10.206, 4.203, 3.244], [1.191, 8.677, 0.176], [1.848, 6.637, 8.191], [4.683, 7.823, 3.98], [0.868, 4.703, 10.129], [2.008, 9.279, 5.953]]}}, "structure_relaxed_by_dft": {"cubic_cell_side_angstrom": 10.453, "positions_angstrom": {"Al": [[4.04, 8.604, 8.494], [10.232, 1.103, 6.149], [5.704, 5.501, 2.322], [4.378, 2.775, 2.414], [10.118, 10.041, 3.54], [2.59, 6.406, 2.056], [6.714, 1.149, 9.2], [9.022, 9.434, 7.993], [7.981, 7.175, 7.321], [5.299, 3.497, 4.852], [4.816, 6.043, 6.611], [9.325, 6.912, 9.75], [8.015, 7.501, 2.112], [2.77, 9.866, 2.486], [2.959, 1.453, 10.149], [2.292, 5.634, 5.077], [0.628, 1.051, 8.785], [6.203, 6.57, 9.966]], "Hf": [[5.263, 9.601, 0.62], [10.199, 4.055, 6.7], [7.699, 5.532, 4.888], [4.941, 0.319, 4.221], [0.332, 1.73, 1.369], [8.22, 3.722, 0.653], [7.964, 1.937, 4.08], [4.191, 1.028, 7.564], [6.629, 3.737, 7.669], [2.322, 2.372, 4.57], [8.454, 10.234, 0.696], [10.331, 7.139, 4.329], [4.0, 4.172, 10.165], [7.568, 8.983, 4.923]], "O": [[2.194, 8.12, 1.852], [9.049, 5.17, 10.088], [6.517, 6.478, 6.393], [9.635, 7.77, 8.169], [9.252, 8.169, 0.641], [6.896, 6.189, 1.169], [1.402, 6.915, 6.002], [2.524, 5.081, 0.957], [7.553, 7.058, 9.042], [9.152, 0.743, 2.499], [10.296, 3.826, 1.258], [6.213, 1.677, 7.552], [0.387, 5.139, 8.122], [6.519, 0.75, 0.506], [0.713, 6.749, 10.099], [1.011, 2.635, 3.113], [5.63, 5.073, 9.168], [4.21, 1.741, 5.624], [4.959, 4.262, 6.539], [1.698, 4.049, 5.656], [5.078, 10.224, 9.023], [3.401, 2.57, 0.991], [3.147, 9.319, 4.302], [9.019, 6.138, 2.964], [8.096, 10.421, 9.129], [1.261, 2.293, 10.089], [4.204, 2.427, 9.126], [3.384, 1.199, 3.144], [3.894, 6.323, 5.127], [8.993, 1.904, 0.396], [3.174, 10.352, 0.649], [4.983, 7.866, 10.006], [1.044, 10.439, 2.421], [8.286, 3.459, 2.789], [7.051, 3.238, 5.493], [9.664, 2.557, 5.145], [10.444, 10.288, 7.468], [10.312, 2.245, 7.623], [2.311, 8.483, 8.995], [3.93, 7.013, 7.704], [4.683, 9.485, 2.547], [8.748, 7.247, 5.597], [5.752, 2.226, 3.501], [7.69, 8.985, 6.946], [5.586, 9.1, 5.225], [3.736, 3.72, 3.86], [0.105, 0.002, 10.273], [3.725, 9.616, 6.983], [4.315, 6.548, 2.401], [6.827, 7.35, 3.685], [7.027, 8.877, 1.347], [8.272, 4.828, 7.069], [7.202, 2.929, 9.454], [6.944, 0.185, 3.902], [1.479, 0.867, 5.601], [2.382, 0.834, 8.514], [5.362, 4.031, 1.426], [9.029, 8.612, 3.275], [9.118, 0.17, 5.052], [1.491, 5.926, 3.469], [9.792, 5.123, 4.989], [6.062, 4.916, 3.926], [2.675, 4.93, 8.932], [0.592, 8.955, 4.598]], "Sc": [[10.216, 4.226, 3.209], [1.195, 8.675, 0.182], [1.831, 6.631, 8.179], [4.689, 7.814, 3.973], [0.869, 4.686, 10.111], [2.006, 9.267, 5.958]]}}, "run_times": ["melt and quench on the learned potential PET-MAD-S 1.6 (with VASP's single points, to correct its pressure), 6 runs (97 to 102 atoms): 6,060 to 6,931 s each on 4 vCPUs (AMD EPYC).", "r²SCAN+rVV10 relaxation in VASP, 6 runs (97 to 102 atoms): 439 to 992 s each on 16 vCPUs (AMD EPYC, Intel Xeon).", "r²SCAN response to a field in VASP, 4 runs (97 to 102 atoms): 1,494 to 1,857 s each on 16 vCPUs (AMD EPYC).", "r²SCAN+rVV10 force constants in VASP, 4 runs (97 to 102 atoms): 513 to 896 s each on 16 vCPUs (AMD EPYC, Intel Xeon).", "r²SCAN+rVV10 elastic constants in VASP, 6 runs (97 to 102 atoms): 869 to 1,498 s each on 16 vCPUs (AMD EPYC).", "HSE06 levels in VASP, 4 runs (97 to 102 atoms): 208 to 270 s each on 16 vCPUs (AMD EPYC, Intel Xeon).", "r²SCAN optical spectrum in VASP, 4 runs (97 to 102 atoms): 518 to 948 s each on 16 vCPUs (AMD EPYC)."]}